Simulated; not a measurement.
{"formula": "CaRu2As2", "space_group": "I4/mmm", "property": "shifts of the vibrations at Γ with pressure", "method": {"name": "harmonic modes at Γ, from force constants by perturbation theory in r²SCAN, in cells with 2% less and more volume, with the shape and atoms relaxed", "program": "The DFT code, with our own scripts for the modes and their slopes", "known_error": "In our only test on a metal, Sb, the slope was nearly twice the measured one, while in 14 insulators without moments, half of 62 measured slopes, all under 10 cm⁻¹ per GPa, were met within 0.4."}, "notes": ["A Grüneisen parameter is −d ln ν/d ln V, and a slope is that times the frequency over the bulk modulus, both at zero pressure and 0 K.", "In our tests, two codes' Grüneisen parameters differed by up to 0.15 for lines above 170 cm⁻¹, and mostly by up to 0.4 for those from 90 to 150, and none under 90 was compared. For a line near 90 cm⁻¹ that pressure softens fast, they were −5.9 and −4.4.", "In our tests on 20 non-magnetic metals in r²SCAN, 1.5 times the k-points along each axis changed the highest line's Grüneisen parameter by 3% or less in 18, and by 10 and 14% in the other two.", "The k-points can move a metal's low modes far: in our tests a denser mesh raised one by half in one metal, and made a large imaginary one real in another."], "caution": "Some of these results are doubtful; see the notes after them.", "values": {"highest_mode_slope_cm-1_per_GPa": 3.2, "highest_mode_gruneisen_parameter": 1.1, "least_gruneisen_parameter_of_modes_from_50_cm-1": 0.8, "modes": [{"frequency_cm-1": 137, "symmetry": "Eu", "allowed_in": "infrared", "gruneisen_parameter": 3.5, "slope_cm-1_per_GPa": 5.0, "kinetic_energy_and_motion": "Ca 89%"}, {"frequency_cm-1": 144, "symmetry": "B1g", "allowed_in": "Raman", "gruneisen_parameter": 1.4, "slope_cm-1_per_GPa": 2.1, "kinetic_energy_and_motion": "Ru 100%"}, {"frequency_cm-1": 153, "symmetry": "Eg", "allowed_in": "Raman", "gruneisen_parameter": 0.8, "slope_cm-1_per_GPa": 1.2, "kinetic_energy_and_motion": "As 63%, Ru 37%"}, {"frequency_cm-1": 161, "symmetry": "A2u", "allowed_in": "infrared", "gruneisen_parameter": 3.0, "slope_cm-1_per_GPa": 5.0, "kinetic_energy_and_motion": "Ca 89%"}, {"frequency_cm-1": 242, "symmetry": "A2u", "allowed_in": "infrared", "gruneisen_parameter": 0.98, "slope_cm-1_per_GPa": 2.5, "kinetic_energy_and_motion": "As 55%, Ru 44%; stretches Ru–As"}, {"frequency_cm-1": 253, "symmetry": "A1g", "allowed_in": "Raman", "gruneisen_parameter": 1.57, "slope_cm-1_per_GPa": 4.2, "kinetic_energy_and_motion": "As 100%"}, {"frequency_cm-1": 254, "symmetry": "Eu", "allowed_in": "infrared", "gruneisen_parameter": 1.32, "slope_cm-1_per_GPa": 3.5, "kinetic_energy_and_motion": "As 60%, Ru 39%; stretches Ru–As"}, {"frequency_cm-1": 279, "symmetry": "Eg", "allowed_in": "Raman", "gruneisen_parameter": 1.1, "slope_cm-1_per_GPa": 3.2, "kinetic_energy_and_motion": "Ru 63%, As 37%; stretches Ru–As"}], "bulk_modulus_GPa": 96, "percent_change_of_axes_for_1_percent_of_volume": {"a": 0.18, "c": 0.63}}, "structure": {"cell": {"a": 4.179, "c": 10.365}, "sites": [["Ca", "2a", 0, 0, 0], ["Ru", "4d", 0, 0.5, 0.25], ["As", "4e", 0, 0, 0.3664]], "relaxed_in": "r²SCAN", "starting_structure": "a calculated one from the Materials Project"}, "ground_state": {"method": "r²SCAN", "program": "dft", "energy_above_hull_meV_per_atom": 0, "magnetic_order": "none"}, "notes_on_the_results": {"notes": ["If it's really a metal, free electrons largely hide the infrared lines.", "A separate calculation of its harmonic spectrum, by frozen waves, found no imaginary mode at its own wavevectors."]}, "run_times": {"this_property": ["r²SCAN relaxation in a fixed cell, 7 runs (5 atoms, 972 k-points): from 10 s (2 steps) to 16 s (3 steps) on 4 vCPUs (AMD EPYC), summing to 89 s.", "r²SCAN DFPT Γ-point phonons with their ground state, 3 runs (5 atoms, 972 k-points): 1.8 to 2.2 min each on 16 vCPUs (AMD EPYC), summing to 6.2 min.", "Together these used 1.8 vCPU-hours."]}}